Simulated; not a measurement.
{"subject": "Segregation of Ti in place of Mo to the (103)[010] symmetric tilt boundary of MoSi2 (C11b)", "series": ["Guests in place of Mo at the (103)[010] symmetric tilt boundary of MoSi2 (C11b), in which the guest changes", "Ti in place of Mo at the grain boundaries of MoSi2 (C11b), in which the boundary changes"], "method": "Plane-wave PAW r²SCAN, at a cutoff of 450 eV, with no spin–orbit coupling, zero-point energy or entropy. The periodic cell has 180 sites and one guest for every 0.99 nm² of the boundary, 10.1 Å from its images. Its size is fixed, and its second boundary, whose atoms are held, is 12.1 Å away. The learned potential PET-MAD proposed forms at the boundary from 20 starts. r²SCAN relaxed 2 of those forms, mostly the likeliest to be lowest. The perfect crystal, in a cell of 81 sites, was searched likewise. Throughout, the perfect crystal included, the guest replaces one Mo atom. It may prefer another sort of site, which isn't compared here. A guest beside a vacancy wasn't tried, and a large one may lie lower there. Relaxations ran to 0.015 eV/Å, looser than the program's default, on 4 k-points with a Gaussian smearing of 0.25 eV. Each energy is a single point on 24 k-points, at a smearing of 0.15 eV, with a search for lower electronic states, extrapolated to no smearing. In those the program solves a few k-points and interpolates to the rest, which isn't its default, and the search's trials take a coarser mesh. The other cells' meshes are about as dense. The other methods are such single points on r²SCAN's lowest structures, scaled to their own volume of MoSi2: PBEsol (330 eV, lengths × 0.9978) and RPBE (330 eV, lengths × 1.0101). Neighbours are an element's atoms up to 1.25 times as far as its nearest. A segregation energy is a form's energy less that of the guest's lowest form in the perfect crystal, so a negative one means that the boundary binds it. The perfect crystal's lowest form was also relaxed in r²SCAN in a cell of 432 sites. That changes its lowest energy by -0.06 eV in r²SCAN, -0.03 eV in PBEsol and -0.03 eV in RPBE, and the segregation energies count from there. Whether the guest would dissolve or precipitate isn't tested.", "known_errors": "In our tests on 6 cases in conducting compounds, twice the area moved the lowest segregation energy by 0.03 eV on average (3% of the mean size, and at most 0.05 eV), and the change in the work of separation by 0.02 eV on average (2% of the mean size, and at most 0.03 eV). Harder searches on other potentials found a form over 0.05 eV lower, in the bulk or at the boundary, in 1 of 20 random cases, and on the faces in 1 of 20. The wider cells were of NiAl, RuAl and TiN, the searches were in those, ZrN and TaN, and neither had a silicide or an antisite. In MoSi2 and WSi2 a defect's energy can converge slowly with the cell's size. So a weak binding's sign may differ at a lower coverage. ", "lab_check": "Too few measurements could be compared to pass or fail our segregation energies in conducting compounds. Against the only one, a loosely measured free energy in NiAl, r²SCAN bound the guest too strongly, by 438% of the measured size.", "clean_boundary": {"method": "r²SCAN", "crystal": "C11b", "disorientation_deg": 78.4, "energy_J_m2": 0.788, "excess_volume_A": -0.0, "work_of_separation_J_m2": 4.03, "roomiest_hole_radius_A": 1.75, "roomiest_hole_radius_in_the_bulk_A": 1.73, "repeat_in_coincidence_cells": 1, "found_by": "A search of 3,470 trials on interatomic potentials, ranked by the learned PET-MAD, varied the grains' slide, the boundary's number of atoms and its repeat, at the crystal's composition. r²SCAN relaxed the lowest candidates, and this is the lowest of those that ended soundly, or the simplest that ties with it."}, "in_the_perfect_crystal": [{"form": "in place of Mo", "r²SCAN": {"site_without_the_guest": {"neighbours": "10 Si at a mean 2.60 Å and 4 Mo at a mean 3.20 Å", "Voronoi_volume_A3": 13.3}, "guest_to_neighbours_A": {"Si": [2.59, 2.59, 2.6, 2.6, 2.6, 2.6, 2.6, 2.6, 2.6, 2.6], "Mo": [3.22, 3.22, 3.22, 3.22]}, "guest_Voronoi_volume_A3": 13.2, "largest_move_of_the_host_A": 0.03, "guest_Bader_charge_e": 1.18}}], "at_the_boundary": [{"form": "in place of Mo, 2.0 Å from the plane (the roomiest site)", "such_places_per_nm2": 10.09, "r²SCAN": {"site_without_the_guest": {"neighbours": "10 Si at a mean 2.62 Å and 4 Mo at a mean 3.20 Å", "Voronoi_volume_A3": 13.4}, "guest_to_neighbours_A": {"Si": [2.55, 2.57, 2.57, 2.61, 2.61, 2.61, 2.61, 2.7, 2.71, 2.73], "Mo": [3.11, 3.24, 3.24, 3.29, 3.75]}, "guest_Voronoi_volume_A3": 13.6, "largest_move_of_the_host_A": 0.13, "guest_Bader_charge_e": 1.19, "segregation_energy_eV": -0.54}}, {"form": "in place of Mo, on the plane (the tightest site)", "such_places_per_nm2": 5.04, "r²SCAN": {"site_without_the_guest": {"neighbours": "10 Si at a mean 2.60 Å and 4 Mo at a mean 3.20 Å", "Voronoi_volume_A3": 13.1}, "guest_to_neighbours_A": {"Si": [2.54, 2.54, 2.56, 2.56, 2.58, 2.58, 2.58, 2.58, 2.61, 2.61], "Mo": [3.21, 3.21, 3.22, 3.22]}, "guest_Voronoi_volume_A3": 12.8, "largest_move_of_the_host_A": 0.05, "guest_Bader_charge_e": 1.14, "segregation_energy_eV": -0.11}}], "lowest_form": {"segregation_energy_eV": {"r²SCAN": -0.54, "PBEsol": -0.45, "RPBE": -0.44}, "agreement": "The methods agree on the sign. In r²SCAN, PBEsol and RPBE the boundary binds the guest. They span 0.10 eV, or 19% of the largest."}, "cohesion": {"method": "The cell is parted at the weakest cut that was found for the clean boundary (others may be as weak) by 13 Å of vacuum, with a dipole correction, and relaxed. The change in the work of separation is the guest's energy on the faces less that in its lowest form at the boundary (Rice and Wang's measure), so a positive one strengthens it and a negative one embrittles it. This is ideal brittle parting, with no plasticity, and it matters only as far as the guest gathers there. r²SCAN relaxed 2 of the potential's forms on the faces.", "lab_check": "Too few measurements could be compared to pass or fail our changes to cohesion in conducting compounds. r²SCAN had the right sign for 0 of 2 guests that mechanical tests find to strengthen NiAl's boundaries, or for 2 of 2 with the guest left where the cut finds it. No other compound was checked.", "with_the_guest_in_its_lowest_form_on_or_just_under_either_face": {"form": "in place of Mo, in the outermost plane of a face that ends in Mo and Si", "r²SCAN": {"site_without_the_guest": {"neighbours": "7 Si at a mean 2.55 Å and 3 Mo at a mean 3.19 Å"}, "guest_to_neighbours_A": {"Si": [2.62, 2.62, 2.63, 2.64, 2.66, 2.66, 2.66], "Mo": [3.17, 3.17, 3.24]}, "largest_move_of_the_host_A": 0.08, "guest_Bader_charge_e": 1.27, "change_in_work_function_eV": -0.17, "segregation_energy_eV": -1.07}, "change_in_work_of_separation_eV_per_guest": {"r²SCAN": -0.53, "PBEsol": -0.52, "RPBE": -0.51}, "at_this_coverage": {"r²SCAN": {"J_m2": -0.09, "percent_of_the_clean_work": -2.1}}, "agreement": "The methods agree on the sign. In r²SCAN, PBEsol and RPBE it lowers the work of separation of the boundary. They span 0.02 eV, or 4% of the largest."}, "with_the_guest_left_where_that_cut_finds_it": "the same form"}, "structure": {"about": "The lowest form at the boundary, relaxed in r²SCAN, in Å, from the guest outwards. The boundary is normal to z.", "cell": [[8.004, 6.192, 0.0], [-8.004, 6.192, 0.0], [0.0, 0.0, 24.246]], "atoms": "Ti 0.00 0.00 0.00; Si 0.00 1.80 1.81; Si 1.72 -0.48 1.85; Si -1.73 -0.48 1.85; Si 1.60 2.05 -0.16; Si -1.60 2.05 -0.16; Si 1.62 -2.04 -0.17; Si -1.62 -2.04 -0.17; Si -1.60 0.42 -2.14; Si 1.60 0.42 -2.14; Si 0.00 -1.64 -2.18; Mo 0.00 -2.51 1.84; Mo -3.23 0.01 -0.18; Mo 3.24 0.00 -0.18; Mo 0.00 2.46 -2.18; Mo -0.01 0.02 3.75; Si 3.21 1.70 1.84; Si -3.21 1.70 1.84; Si 0.00 -4.13 -0.17; Si 0.00 4.15 -0.18; Si -3.21 -1.66 -2.21; Si 3.21 -1.66 -2.21; Si 0.00 0.82 -4.22; Mo 3.22 -2.49 1.85; Mo -3.22 -2.49 1.85; Mo 1.61 3.74 1.85; Mo -1.61 3.74 1.85; Mo 1.60 -3.71 -2.19; Mo -1.60 -3.71 -2.19; Mo -3.20 2.48 -2.19; Mo 3.20 2.48 -2.19; Si 1.60 -2.06 3.85; Si -1.61 -2.06 3.85; Si 1.60 2.07 3.85; Si -1.61 2.07 3.85; Mo 1.60 -1.23 -4.21; Mo -1.60 -1.23 -4.21; Mo 3.19 0.00 3.87; Mo -3.21 0.00 3.86; Si 1.60 -4.50 1.84; Si -1.60 -4.50 1.84; Si 4.81 -0.46 1.84; Si -4.82 -0.46 1.84; Si -4.82 -2.06 -0.18; Si 4.81 2.07 -0.18; Si -4.81 2.07 -0.18; Si 4.82 -2.06 -0.18; Si -1.60 4.53 -2.21; Si 1.60 4.53 -2.21; Si -4.81 0.43 -2.19; Si 4.81 0.43 -2.19; Si 0.00 -3.28 -4.19; Si -1.60 2.90 -4.20; Si 1.60 2.90 -4.20; Si -3.19 0.82 -4.22; Si 3.20 0.82 -4.22; Si -0.01 -4.13 3.85; Si -0.01 4.15 3.86; Si 0.00 5.74 1.84; Si 1.59 0.42 5.85; Si -1.60 0.42 5.85; Si -0.01 -1.65 5.88; Si 0.00 -5.76 -2.19; Si -3.20 -3.29 -4.20; Si 3.21 -3.29 -4.20; Si 0.00 -0.81 -6.22; Mo -0.01 2.47 5.87; Mo -6.40 0.01 -0.18; Mo 6.41 0.01 -0.18; Si 4.79 2.06 3.86; Si 4.80 -2.05 3.87; Si -4.81 2.06 3.86; Si -4.81 -2.05 3.87; Mo 0.00 4.95 -4.21; Mo -4.80 -1.23 -4.22; Mo 4.80 -1.23 -4.22; Mo 1.60 1.25 -6.24; Mo -1.60 1.25 -6.24; Si 3.20 -1.65 5.90; Si -3.21 -1.65 5.90; Si -3.20 -0.81 -6.22; Si 3.20 -0.81 -6.22; Si 0.00 3.30 -6.25; Si 1.60 -2.89 -6.25; Si -1.60 -2.89 -6.25; Mo 1.59 -3.71 5.88; Mo -1.60 -3.71 5.88; Mo 3.19 2.48 5.88; Mo -3.21 2.48 5.88; Mo 6.39 0.01 3.87; Mo -6.41 0.01 3.87; Si 4.80 0.44 5.88; Si 1.60 4.54 5.90; Si -4.82 0.44 5.88; Si -1.61 4.54 5.90; Si -6.40 0.82 -4.23; Si 6.40 0.82 -4.23; Si -3.20 3.30 -6.25; Si 3.20 3.30 -6.25; Si -0.01 0.83 7.91; Mo 0.00 -4.94 -6.24; Mo -4.80 1.25 -6.24; Mo 4.80 1.25 -6.24; Mo 1.59 -1.23 7.89; Mo -1.61 -1.23 7.89; Si -0.01 -5.76 5.87; Si 1.60 -0.41 -8.26; Si -1.60 -0.41 -8.26; Si 0.00 1.67 -8.26; Si -0.01 -3.28 7.89; Si 1.59 2.91 7.89; Si -1.61 2.91 7.89; Si 3.19 0.82 7.91; Si -3.21 0.82 7.91; Mo 0.00 -2.47 -8.26; Si -6.40 -0.81 -6.22; Si 6.40 -0.81 -6.22; Si 3.20 1.67 -8.26; Si -3.20 1.67 -8.26; Si 3.20 -3.28 7.89; Si -3.21 -3.28 7.89; Mo -3.20 -2.47 -8.26; Mo 3.20 -2.47 -8.26; Mo -1.60 3.73 -8.26; Mo 1.60 3.73 -8.26; Mo 4.80 -1.23 7.90; Mo -0.01 4.96 7.90; Mo -4.81 -1.23 7.90; Si 1.60 -4.52 -8.26; Si -1.60 -4.52 -8.26; Si 4.80 -0.41 -8.26; Si -4.80 -0.41 -8.26; Si -0.01 -0.80 9.91; Si 0.00 5.78 -8.26; Mo 1.59 1.25 9.92; Mo -1.61 1.25 9.92; Si 6.40 0.83 7.92; Si -6.41 0.83 7.92; Mo 0.00 0.02 -10.28; Si 3.19 -0.80 9.91; Si -3.21 -0.80 9.91; Si 1.59 -2.89 9.93; Si -1.61 -2.89 9.93; Si -0.01 3.30 9.93; Si 1.60 -1.99 -10.28; Si -1.61 -1.99 -10.28; Si 1.60 2.04 -10.28; Si -1.61 2.04 -10.28; Mo 3.20 0.02 -10.28; Mo -3.21 0.02 -10.28; Si 3.19 3.30 9.93; Si -3.21 3.30 9.93; Mo -0.01 -4.94 9.92; Si 0.00 -4.16 -10.28; Mo 4.80 1.25 9.92; Mo -4.81 1.25 9.92; Si -0.01 4.20 -10.28; Si 4.80 -1.99 -10.28; Si -4.81 -1.99 -10.28; Si 4.80 2.04 -10.28; Si -4.81 2.04 -10.28; Si 6.40 -0.80 9.91; Si -6.41 -0.80 9.91; Si 1.59 -0.41 11.94; Si -1.61 -0.41 11.94; Si -0.01 1.67 11.95; Mo 6.40 0.02 -10.28; Mo -6.41 0.02 -10.28; Mo -0.01 -2.46 11.94; Si 3.19 1.67 11.95; Si -3.21 1.67 11.95; Mo 3.19 -2.46 11.94; Mo -3.21 -2.46 11.94; Mo 1.59 3.73 11.94; Mo -1.61 3.73 11.94; Si 1.59 -4.52 11.95; Si -1.61 -4.52 11.95; Si 4.79 -0.41 11.95; Si -4.81 -0.41 11.95; Si -0.01 5.78 11.95"}, "run_times": ["relaxations with the learned potential PET-MAD, which propose the guest's sites, 3 runs (81 to 180 atoms): 56 to 121 s each on 16 vCPUs (AMD EPYC, Intel Xeon).", "r²SCAN relaxation, 11 runs (81 to 180 atoms): 53 to 1,035 s each on 8 vCPUs (AMD EPYC, AMD EPYC 9755, Intel Xeon).", "r²SCAN single point, with a search for lower electronic states, in the DFT code, 4 runs (81 atoms): 231 to 467 s each on 8 vCPUs (AMD EPYC).", "PBEsol stresses of the perfect crystal, for its lattice, in the DFT code (3 atoms): 20 s on 16 vCPUs (AMD EPYC).", "PBEsol single point, with a search for lower electronic states, in the DFT code, 4 runs (81 atoms): 114 to 191 s each on 8 vCPUs (AMD EPYC, Intel Xeon).", "RPBE stresses of the perfect crystal, for its lattice, in the DFT code (3 atoms): 19 s on 16 vCPUs (AMD EPYC).", "RPBE single point, with a search for lower electronic states, in the DFT code, 4 runs (81 atoms): 134 to 219 s each on 8 vCPUs (AMD EPYC, Intel Xeon).", "r²SCAN single point, with a search for lower electronic states, in the DFT code, 2 runs (180 atoms): 28 to 52 s each on one H200.", "r²SCAN single point, with a search for lower electronic states, in the DFT code, 2 runs (180 atoms): 772 to 932 s each on 16 vCPUs (Intel Xeon).", "PBEsol single point, with a search for lower electronic states, in the DFT code (180 atoms): 351 s on 16 vCPUs (AMD EPYC 9755).", "PBEsol single point, with a search for lower electronic states, in the DFT code, 5 runs (180 to 432 atoms): 22 to 36 s each on one H100.", "RPBE single point, with a search for lower electronic states, in the DFT code (180 atoms): 310 s on 16 vCPUs (Intel Xeon).", "RPBE single point, with a search for lower electronic states, in the DFT code, 5 runs (180 to 432 atoms): 20 to 33 s each on one H100.", "r²SCAN single point, with a search for lower electronic states, in the DFT code, 3 runs (180 to 432 atoms): 69 to 109 s each on one H100.", "rev-vdW-DF2 stresses of the perfect crystal, for its lattice, in the DFT code (3 atoms): 36 s on 16 vCPUs (Intel Xeon).", "rev-vdW-DF2 single point, with a search for lower electronic states, in the DFT code, 2 runs (81 atoms): 227 to 248 s each on 8 vCPUs (AMD EPYC, Intel Xeon).", "r²SCAN relaxation (432 atoms): 17 s on one H100.", "rev-vdW-DF2 single point, with a search for lower electronic states, in the DFT code, 2 runs (432 atoms): 33 to 35 s each on one H100."]}